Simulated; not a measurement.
{"formula": "Ti3.75Sc1.25Ge4", "space_group": "Pnma", "property": "random alloy", "of": {"alloy": "(Ti1-xScx)5Ge4", "x": 0.25}, "method": {"name": "r²SCAN on a special quasirandom cell of 36 atoms, at 0 K and without the entropy of mixing", "program": "The DFT code, and icet 4.0 for the arrangement", "known_error": "We have no test on such alloys, and in our tests on eight alloys of two metals, the mixing energy missed the measured or fitted one by 17 meV per atom on average, and by 48 in Cu–Au."}, "notes": ["Sc could take 3 kinds of site, and which it prefers wasn't sought."], "caution": "Some of these results are doubtful; see the notes after them.", "structure": {"cell": {"a": 6.753, "b": 13.027, "c": 6.889}, "sites": [[{"Ti": 0.75, "Sc": 0.25}, "4c", 0.175, 0.25, 0.0009], [{"Ti": 0.75, "Sc": 0.25}, "8d", 0.0107, 0.0956, 0.6805], [{"Ti": 0.75, "Sc": 0.25}, "8d", 0.1482, 0.6249, 0.8335], ["Ge", "4c", 0.0479, 0.25, 0.3867], ["Ge", "4c", 0.3153, 0.25, 0.6487], ["Ge", "8d", 0.1937, 0.0405, 0.0361]], "relaxed_in": "r²SCAN", "starting_structure": "one between the relaxed Ti5Ge4 and Sc5Ge4, both begun in the structure of Ti5Ge4, which is a calculated one from the Materials Project"}, "values": {"mixing_energy_meV_per_atom": 39.5, "interaction_parameter_eV_per_shared_site": 0.379, "formation_energy_eV_per_atom": -0.745, "net_spin_moment_μB_per_atom": 0.02, "density_g_per_cm3": 5.77, "volume_Å3_per_atom": 16.83, "volume_above_vegards_law_percent": -0.3}, "ground_state": {"method": "r²SCAN", "program": "dft", "energy_above_hull_meV_per_atom": 69}, "notes_on_the_results": {"notes": ["Among measured and predicted phases the hull is of Sc2Ti3Ge4 (P2_1/c) and Ti5Ge4 (Pnma), and lies 30 meV per atom below the end members in this structure, from which the mixing energy is taken.", "The mixing energy takes the end members on the cell's own k-points, and would be 39.4 meV per atom with them on their usual meshes. In our tests on small cells of metals, the k-points left errors of up to 4 meV per atom in the mixing energy.", "Neither end member was found to have moments, and the cell was started with parallel spins on Ti. Another cell, which was started without spin, gave a mixing energy of 39.5 meV per atom, at x = 0.25. No other start was tried, so a lower state may exist.", "The structure is the supercell's average, in Ti5Ge4's symmetry, and the atoms lie up to 0.14 Å from its sites. A learned potential took the relaxation's first steps, and DFT finished it.", "The formation energy is relative to ω-Ti (lower in r²SCAN than its usual form), hcp Sc (ferromagnetic in r²SCAN, unlike the real metal; the moments lower that metal by about 40 meV per Sc atom) and diamond Ge."]}, "run_times": {"this_property": ["The learned potential PET-MAD, first guess at the structure, which DFT may not use, 2 runs (36 atoms): 10 to 25 s each on 4 vCPUs.", "r²SCAN single point, 11 runs (36 atoms): from 41 s (64 k-points, light settings) to 5.2 min (64 k-points, spin-polarised, light settings) on 4 vCPUs, summing to 29 min.", "r²SCAN single point, 3 runs: from 23 s (36 atoms, 180 k-points) to 3.1 min (72 atoms, 32 k-points, spin-polarised, light settings) on 16 vCPUs, summing to 4.1 min.", "r²SCAN relaxation (36 atoms, 64 k-points, 5 steps): 45 s on 16 vCPUs (AMD EPYC).", "r²SCAN single point with band energies (36 atoms, 72 k-points, bands at 107 k-points): 56 s on 16 vCPUs (Intel Xeon 6975P-C).", "r²SCAN single point, 17 runs: from 8 s (36 atoms, 48 k-points, light settings) to 7.4 min (36 atoms, 144 k-points, spin-polarised) on 16 vCPUs, summing to 23 min.", "r²SCAN relaxation, 4 runs (36 atoms): from 43 s (24 k-points, 6 steps) to 9.0 min (64 k-points, spin-polarised, 5 steps) on 16 vCPUs (Intel Xeon), summing to 14 min.", "r²SCAN single point with band energies (36 atoms, 64 k-points, bands at 94 k-points): 87 s on 16 vCPUs (Intel Xeon).", "The learned potential PET-OMat, relaxations of the shaken end members, with the choice of their supercell (36 atoms): 23 s on 4 vCPUs (AMD EPYC).", "icet and the learned potential PET-OMat, search for a special quasirandom structure, and its relaxation to start DFT from (36 atoms): 55 s on 4 vCPUs (AMD EPYC).", "Together these used 14 vCPU-hours.", "Its runs, timed or not, include those on its pure end members."]}}